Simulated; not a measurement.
{"material": "amorphous B₀.₆Zn₀.₄O₁.₃ on 4H-SiC", "family": "amorphous insulators on GaN and silicon carbide", "design": {"channel": "4H-SiC", "host": "B", "guest": "Zn", "share": 0.4, "nitrogen": 0}, "what": "one periodic stack of amorphous B₀.₆Zn₀.₄O₁.₃ and 4H-SiC(0001), with two interfaces", "formula": "Zn21B32C120H24O81Si120", "method": "Quenched from the melt with the learned potential PET-MAD, and partly relaxed in r²SCAN with the channel's inner planes held. The barriers use this stack's line-up, HSE06 edges for the channel, and dielectric-dependent PBE0 edges for the vibrating glass. The channel is two mirrored halves, whose backs are capped with hydrogen and face each other across a gap.", "check_against_measurements": {"summary": "Barriers for holes were compared with 18 photoemission values from three groups, mostly of simple oxides on GaN. A change of insulator within one group's values was 0.63 eV off, against 1.03 eV for predicting no change, but among the metal oxides alone it was hardly better than predicting no change. Barriers for electrons failed the same check (1.6 eV off, no better than no change), and oxynitrides, the interface's own dipole and the other properties are unchecked.", "properties": {"barrier for holes": {"bar": "missed, with an error in a change of 0.63 eV, where 0.5 was allowed and predicting no change gives 1.03", "least_change_taken_as_resolved": "0.65 eV"}}, "failed": {"barrier for electrons": "an error in a change of 1.63 eV, against a bar of 0.50 and 1.60 for predicting no change"}}, "known_limit": "Against 12 measured cases on GaN and SiC, ten of this method's conduction edges were within about 0.8 eV, as often high as low. MgO's was about 3 eV too low, and that of an oxide of Al and Ti 1.5 eV too high. So a change in the barrier for electrons between insulators was no better than predicting none.", "caveats": ["By our own rule, a cell is partly crystallised if its cations' strongest Bragg peak is over half a perfect crystal's. Glassy ones have 0.15 to 0.4 of it, and some lie between.", "The hybrid's gaps of these glasses can miss those of real films by about 2 eV either way. Silica's is 9.9 eV against a measured 8.9 (Afanas'ev and Stesmans, 2000), and MgO's barriers on GaN are 2.3 eV for holes and 0.1 for electrons, against a measured 1.2 and 2.8 (Supardan and colleagues, 2019)."], "quench_ps": 13.8, "partly_crystallised": false, "strongest_bragg_peak_of_the_cations": 0.155, "barriers_ev": {"electrons": 0.951, "holes": 2.786}, "r2scan_gap_at_one_k_point_ev": 2.953, "largest_force_left_ev_angstrom": 0.311, "structure_from_learned_potential": {"lattice_angstrom": [[9.228, 5.328, 0.0], [-9.228, 5.328, 0.0], [0.0, 0.0, 47.05]], "sites_fractional": [["Si", 0.998, 0.4976, 0.5823], ["Si", 0.1598, 0.8281, 0.5815], ["Si", 0.0073, 0.0046, 0.5816], ["Si", 0.1691, 0.3341, 0.5831], ["Si", 0.3336, 0.6718, 0.5816], ["Si", 0.3378, 0.1657, 0.5821], ["Si", 0.4986, 0.5029, 0.5837], ["Si", 0.6649, 0.8348, 0.5841], ["Si", 0.5013, 0.0026, 0.5809], ["Si", 0.6622, 0.3278, 0.5824], ["Si", 0.8357, 0.6707, 0.5812], ["Si", 0.8351, 0.1698, 0.5845], ["C", 0.1638, 0.6649, 0.5685], ["C", 0.3302, 0.9959, 0.569], ["C", 0.1728, 0.17, 0.5689], ["C", 0.335, 0.5038, 0.5693], ["C", 0.502, 0.8365, 0.569], ["C", 0.5006, 0.3362, 0.5695], ["C", 0.6667, 0.6684, 0.5703], ["C", 0.8349, 0.001, 0.571], ["C", 0.6678, 0.1672, 0.5683], ["C", 0.8301, 0.4986, 0.5702], ["C", 0.9995, 0.835, 0.5677], ["C", 0.001, 0.3332, 0.5692], ["Si", 0.166, 0.6659, 0.5287], ["Si", 0.3323, 0.999, 0.5288], ["Si", 0.168, 0.1676, 0.5289], ["Si", 0.3335, 0.5004, 0.5292], ["Si", 0.5007, 0.8341, 0.5289], ["Si", 0.4999, 0.3342, 0.5292], ["Si", 0.6664, 0.667, 0.5294], ["Si", 0.8334, 0.0003, 0.5298], ["Si", 0.6674, 0.167, 0.5288], ["Si", 0.8324, 0.4991, 0.5292], ["Si", 0.9999, 0.8338, 0.5283], ["Si", 0.0001, 0.3332, 0.5293], ["C", 0.1667, 0.5, 0.5157], ["C", 0.3333, 0.8333, 0.5157], ["C", 0.1667, 1.0, 0.5157], ["C", 0.3333, 0.3333, 0.5157], ["C", 0.5, 0.6667, 0.5157], ["C", 0.5, 0.1667, 0.5157], ["C", 0.6667, 0.5, 0.5157], ["C", 0.8333, 0.8333, 0.5157], ["C", 0.6667, 1.0, 0.5157], ["C", 0.8333, 0.3333, 0.5157], ["C", 0.0, 0.6667, 0.5157], ["C", 0.0, 0.1667, 0.5157], ["Si", 0.1667, 0.5, 0.4754], ["Si", 0.3333, 0.8333, 0.4754], ["Si", 0.1667, 1.0, 0.4754], ["Si", 0.3333, 0.3333, 0.4754], ["Si", 0.5, 0.6667, 0.4754], ["Si", 0.5, 0.1667, 0.4754], ["Si", 0.6667, 0.5, 0.4754], ["Si", 0.8333, 0.8333, 0.4754], ["Si", 0.6667, 1.0, 0.4754], ["Si", 0.8333, 0.3333, 0.4754], ["Si", 0.0, 0.6667, 0.4754], ["Si", 0.0, 0.1667, 0.4754], ["C", 0.1667, 0.6667, 0.462], ["C", 0.3333, 0.0, 0.462], ["C", 0.1667, 0.1667, 0.462], ["C", 0.3333, 0.5, 0.462], ["C", 0.5, 0.8333, 0.462], ["C", 0.5, 0.3333, 0.462], ["C", 0.6667, 0.6667, 0.462], ["C", 0.8333, 0.0, 0.462], ["C", 0.6667, 0.1667, 0.462], ["C", 0.8333, 0.5, 0.462], ["C", 0.0, 0.8333, 0.462], ["C", 0.0, 0.3333, 0.462], ["Si", 0.1667, 0.6667, 0.4219], ["Si", 0.3333, 0.0, 0.4219], ["Si", 0.1667, 0.1667, 0.4219], ["Si", 0.3333, 0.5, 0.4219], ["Si", 0.5, 0.8333, 0.4219], ["Si", 0.5, 0.3333, 0.4219], ["Si", 0.6667, 0.6667, 0.4219], ["Si", 0.8333, 0.0, 0.4219], ["Si", 0.6667, 0.1667, 0.4219], ["Si", 0.8333, 0.5, 0.4219], ["Si", 0.0, 0.8333, 0.4219], ["Si", 0.0, 0.3333, 0.4219], ["C", 1.0, 0.5, 0.4086], ["C", 0.1667, 0.8333, 0.4086], ["C", 0.0, 0.0, 0.4086], ["C", 0.1667, 0.3333, 0.4086], ["C", 0.3333, 0.6667, 0.4086], ["C", 0.3333, 0.1667, 0.4086], ["C", 0.5, 0.5, 0.4086], ["C", 0.6667, 0.8333, 0.4086], ["C", 0.5, 1.0, 0.4086], ["C", 0.6667, 0.3333, 0.4086], ["C", 0.8333, 0.6667, 0.4086], ["C", 0.8333, 0.1667, 0.4086], ["Si", 1.0, 0.5, 0.3684], ["Si", 0.1667, 0.8333, 0.3684], ["Si", 0.0, 0.0, 0.3684], ["Si", 0.1667, 0.3333, 0.3684], ["Si", 0.3333, 0.6667, 0.3684], ["Si", 0.3333, 0.1667, 0.3684], ["Si", 0.5, 0.5, 0.3684], ["Si", 0.6667, 0.8333, 0.3684], ["Si", 0.5, 1.0, 0.3684], ["Si", 0.6667, 0.3333, 0.3684], ["Si", 0.8333, 0.6667, 0.3684], ["Si", 0.8333, 0.1667, 0.3684], ["C", 0.1667, 0.6667, 0.355], ["C", 0.3333, 0.0, 0.355], ["C", 0.1667, 0.1667, 0.355], ["C", 0.3333, 0.5, 0.355], ["C", 0.5, 0.8333, 0.355], ["C", 0.5, 0.3333, 0.355], ["C", 0.6667, 0.6667, 0.355], ["C", 0.8333, 0.0, 0.355], ["C", 0.6667, 0.1667, 0.355], ["C", 0.8333, 0.5, 0.355], ["C", 0.0, 0.8333, 0.355], ["C", 0.0, 0.3333, 0.355], ["H", 0.1667, 0.6667, 0.3322], ["H", 0.3333, 0.0, 0.3322], ["H", 0.1667, 0.1667, 0.3322], ["H", 0.3333, 0.5, 0.3322], ["H", 0.5, 0.8333, 0.3322], ["H", 0.5, 0.3333, 0.3322], ["H", 0.6667, 0.6667, 0.3322], ["H", 0.8333, 0.0, 0.3322], ["H", 0.6667, 0.1667, 0.3322], ["H", 0.8333, 0.5, 0.3322], ["H", 0.0, 0.8333, 0.3322], ["H", 0.0, 0.3333, 0.3322], ["Si", 0.9972, 0.4948, 0.0006], ["Si", 0.1624, 0.8337, 0.9984], ["Si", 0.0012, 0.0027, 0.9992], ["Si", 0.1734, 0.3379, 0.0005], ["Si", 0.332, 0.67, 0.0001], ["Si", 0.3361, 0.1642, 0.0008], ["Si", 0.4939, 0.4987, 0.0007], ["Si", 0.6641, 0.8371, 0.9991], ["Si", 0.4988, 0.0031, 0.0012], ["Si", 0.6606, 0.3289, 0.0001], ["Si", 0.8282, 0.6638, 0.9983], ["Si", 0.8376, 0.1737, 0.9992], ["C", 0.1626, 0.666, 0.0125], ["C", 0.3302, 0.9967, 0.0143], ["C", 0.1696, 0.1682, 0.0128], ["C", 0.3338, 0.5046, 0.0144], ["C", 0.4995, 0.8363, 0.0132], ["C", 0.4989, 0.3348, 0.0141], ["C", 0.6631, 0.6678, 0.0121], ["C", 0.8327, 0.003, 0.0121], ["C", 0.6683, 0.1679, 0.0136], ["C", 0.8298, 0.4974, 0.0124], ["C", 0.9958, 0.8321, 0.0125], ["C", 0.0039, 0.3332, 0.0139], ["Si", 0.1658, 0.6668, 0.0531], ["Si", 0.3322, 0.9989, 0.0538], ["Si", 0.1672, 0.1667, 0.0533], ["Si", 0.3334, 0.5009, 0.054], ["Si", 0.5001, 0.8339, 0.0535], ["Si", 0.4999, 0.3338, 0.0538], ["Si", 0.6662, 0.6671, 0.053], ["Si", 0.8331, 0.0006, 0.0529], ["Si", 0.6673, 0.167, 0.0536], ["Si", 0.8326, 0.4997, 0.0531], ["Si", 0.9992, 0.8329, 0.0528], ["Si", 0.0008, 0.3331, 0.0537], ["C", 0.1667, 0.5, 0.0668], ["C", 0.3333, 0.8333, 0.0668], ["C", 0.1667, 1.0, 0.0668], ["C", 0.3333, 0.3333, 0.0668], ["C", 0.5, 0.6667, 0.0668], ["C", 0.5, 0.1667, 0.0668], ["C", 0.6667, 0.5, 0.0668], ["C", 0.8333, 0.8333, 0.0668], ["C", 0.6667, 1.0, 0.0668], ["C", 0.8333, 0.3333, 0.0668], ["C", 0.0, 0.6667, 0.0668], ["C", 0.0, 0.1667, 0.0668], ["Si", 0.1667, 0.5, 0.107], ["Si", 0.3333, 0.8333, 0.107], ["Si", 0.1667, 1.0, 0.107], ["Si", 0.3333, 0.3333, 0.107], ["Si", 0.5, 0.6667, 0.107], ["Si", 0.5, 0.1667, 0.107], ["Si", 0.6667, 0.5, 0.107], ["Si", 0.8333, 0.8333, 0.107], ["Si", 0.6667, 1.0, 0.107], ["Si", 0.8333, 0.3333, 0.107], ["Si", 0.0, 0.6667, 0.107], ["Si", 0.0, 0.1667, 0.107], ["C", 0.1667, 0.6667, 0.1204], ["C", 0.3333, 0.0, 0.1204], ["C", 0.1667, 0.1667, 0.1204], ["C", 0.3333, 0.5, 0.1204], ["C", 0.5, 0.8333, 0.1204], ["C", 0.5, 0.3333, 0.1204], ["C", 0.6667, 0.6667, 0.1204], ["C", 0.8333, 0.0, 0.1204], ["C", 0.6667, 0.1667, 0.1204], ["C", 0.8333, 0.5, 0.1204], ["C", 0.0, 0.8333, 0.1204], ["C", 0.0, 0.3333, 0.1204], ["Si", 0.1667, 0.6667, 0.1606], ["Si", 0.3333, 0.0, 0.1606], ["Si", 0.1667, 0.1667, 0.1606], ["Si", 0.3333, 0.5, 0.1606], ["Si", 0.5, 0.8333, 0.1606], ["Si", 0.5, 0.3333, 0.1606], ["Si", 0.6667, 0.6667, 0.1606], ["Si", 0.8333, 0.0, 0.1606], ["Si", 0.6667, 0.1667, 0.1606], ["Si", 0.8333, 0.5, 0.1606], ["Si", 0.0, 0.8333, 0.1606], ["Si", 0.0, 0.3333, 0.1606], ["C", 1.0, 0.5, 0.1738], ["C", 0.1667, 0.8333, 0.1738], ["C", 0.0, 0.0, 0.1738], ["C", 0.1667, 0.3333, 0.1738], ["C", 0.3333, 0.6667, 0.1738], ["C", 0.3333, 0.1667, 0.1738], ["C", 0.5, 0.5, 0.1738], ["C", 0.6667, 0.8333, 0.1738], ["C", 0.5, 1.0, 0.1738], ["C", 0.6667, 0.3333, 0.1738], ["C", 0.8333, 0.6667, 0.1738], ["C", 0.8333, 0.1667, 0.1738], ["Si", 1.0, 0.5, 0.2141], ["Si", 0.1667, 0.8333, 0.2141], ["Si", 0.0, 0.0, 0.2141], ["Si", 0.1667, 0.3333, 0.2141], ["Si", 0.3333, 0.6667, 0.2141], ["Si", 0.3333, 0.1667, 0.2141], ["Si", 0.5, 0.5, 0.2141], ["Si", 0.6667, 0.8333, 0.2141], ["Si", 0.5, 1.0, 0.2141], ["Si", 0.6667, 0.3333, 0.2141], ["Si", 0.8333, 0.6667, 0.2141], ["Si", 0.8333, 0.1667, 0.2141], ["C", 0.1667, 0.6667, 0.2275], ["C", 0.3333, 0.0, 0.2275], ["C", 0.1667, 0.1667, 0.2275], ["C", 0.3333, 0.5, 0.2275], ["C", 0.5, 0.8333, 0.2275], ["C", 0.5, 0.3333, 0.2275], ["C", 0.6667, 0.6667, 0.2275], ["C", 0.8333, 0.0, 0.2275], ["C", 0.6667, 0.1667, 0.2275], ["C", 0.8333, 0.5, 0.2275], ["C", 0.0, 0.8333, 0.2275], ["C", 0.0, 0.3333, 0.2275], ["H", 0.1667, 0.6667, 0.2502], ["H", 0.3333, 0.0, 0.2502], ["H", 0.1667, 0.1667, 0.2502], ["H", 0.3333, 0.5, 0.2502], ["H", 0.5, 0.8333, 0.2502], ["H", 0.5, 0.3333, 0.2502], ["H", 0.6667, 0.6667, 0.2502], ["H", 0.8333, 0.0, 0.2502], ["H", 0.6667, 0.1667, 0.2502], ["H", 0.8333, 0.5, 0.2502], ["H", 0.0, 0.8333, 0.2502], ["H", 0.0, 0.3333, 0.2502], ["O", 0.6741, 0.8698, 0.6855], ["O", 0.202, 0.3607, 0.9659], ["O", 0.9404, 0.3481, 0.9214], ["O", 0.1577, 0.8342, 0.9638], ["O", 0.376, 0.5325, 0.6595], ["O", 0.0782, 0.383, 0.7347], ["O", 0.0245, 0.4842, 0.8771], ["B", 0.0309, 0.0141, 0.6434], ["B", 0.3105, 0.631, 0.7637], ["O", 0.5475, 0.6892, 0.7199], ["B", 0.9991, 0.4754, 0.9059], ["O", 0.6279, 0.2978, 0.9655], ["B", 0.9956, 0.7392, 0.6305], ["O", 0.3121, 0.3826, 0.8758], ["O", 0.5832, 0.9353, 0.7255], ["O", 0.8333, 0.1782, 0.6184], ["B", 0.5892, 0.9361, 0.6946], ["Zn", 0.3315, 0.1989, 0.6568], ["O", 0.2291, 0.7258, 0.8697], ["Zn", 0.5027, 0.8518, 0.9425], ["B", 0.0903, 0.3183, 0.7112], ["B", 0.8252, 0.3004, 0.7706], ["B", 0.4126, 0.4423, 0.9018], ["B", 0.2568, 0.4721, 0.6778], ["O", 0.6431, 0.8234, 0.6188], ["Zn", 0.6017, 0.4604, 0.8112], ["O", 0.8649, 0.7331, 0.8226], ["Zn", 0.7432, 0.7575, 0.6447], ["O", 0.6137, 0.8004, 0.7649], ["O", 0.3994, 0.0193, 0.7009], ["O", 0.6395, 0.291, 0.6176], ["O", 0.1555, 0.9867, 0.801], ["O", 0.173, 0.5565, 0.7713], ["O", 0.5004, 0.0225, 0.9661], ["B", 0.0847, 0.6332, 0.8688], ["Zn", 0.8224, 0.8681, 0.9438], ["B", 0.385, 0.1864, 0.9137], ["Zn", 0.8896, 0.0156, 0.6916], ["B", 0.0076, 0.9266, 0.7408], ["O", 0.1956, 0.7871, 0.6948], ["O", 0.1252, 0.8041, 0.6162], ["O", 0.4757, 0.9099, 0.8062], ["Zn", 0.1216, 0.9811, 0.9349], ["O", 0.8037, 0.6478, 0.9641], ["O", 0.1279, 0.322, 0.8378], ["B", 0.3313, 0.4172, 0.7809], ["B", 0.8728, 0.6805, 0.8492], ["O", 0.2488, 0.0979, 0.9071], ["B", 0.6737, 0.5761, 0.8889], ["O", 0.8972, 0.949, 0.6543], ["O", 0.8556, 0.2068, 0.9642], ["O", 0.1791, 0.339, 0.6171], ["O", 0.7531, 0.8854, 0.8252], ["B", 0.5057, 0.153, 0.6273], ["Zn", 0.4847, 0.8405, 0.6384], ["B", 0.6314, 0.7286, 0.6966], ["O", 0.6349, 0.6527, 0.8012], ["O", 0.227, 0.3691, 0.698], ["O", 0.4516, 0.3368, 0.9117], ["O", 0.4393, 0.841, 0.6804], ["Zn", 0.6632, 0.4453, 0.6828], ["O", 0.0392, 0.6063, 0.9185], ["O", 0.5042, 0.5162, 0.6188], ["Zn", 0.615, 0.4403, 0.9409], ["Zn", 0.9481, 0.2722, 0.8227], ["O", 0.9928, 0.4988, 0.6172], ["B", 0.0836, 0.9531, 0.777], ["O", 0.466, 0.4799, 0.9651], ["O", 0.4453, 0.0773, 0.7726], ["O", 0.3301, 0.6872, 0.6161], ["Zn", 0.3171, 0.1567, 0.7897], ["O", 0.1915, 0.3413, 0.7749], ["B", 0.1003, 0.4011, 0.7647], ["O", 0.6799, 0.6514, 0.6812], ["O", 0.1429, 0.0592, 0.6629], ["Zn", 0.2076, 0.7109, 0.941], ["B", 0.7606, 0.7716, 0.8177], ["B", 0.454, 0.4774, 0.6463], ["O", 0.9851, 0.7286, 0.659], ["O", 0.952, 0.8428, 0.7655], ["O", 0.9864, 0.468, 0.9659], ["O", 0.4066, 0.5748, 0.777], ["O", 0.3801, 0.7401, 0.7461], ["O", 0.6591, 0.8486, 0.9638], ["B", 0.5326, 0.7936, 0.7386], ["Zn", 0.0907, 0.8893, 0.6873], ["O", 0.9361, 0.8565, 0.9161], ["Zn", 0.831, 0.3298, 0.6389], ["O", 0.0514, 0.0178, 0.6151], ["O", 0.5026, 0.0195, 0.6163], ["O", 0.9911, 0.6719, 0.8567], ["O", 0.0032, 0.0102, 0.9652], ["B", 0.703, 0.2782, 0.8179], ["O", 0.4906, 0.8587, 0.87], ["O", 0.7343, 0.5302, 0.9087], ["O", 0.3646, 0.8002, 0.9133], ["O", 0.8592, 0.6918, 0.6167], ["O", 0.139, 0.041, 0.7512], ["O", 0.9605, 0.3272, 0.7808], ["O", 0.3756, 0.1606, 0.6162], ["O", 0.7726, 0.2486, 0.7445], ["O", 0.4801, 0.1443, 0.9254], ["B", 0.3301, 0.4378, 0.951], ["O", 0.3394, 0.6806, 0.9657], ["O", 0.4142, 0.3604, 0.7892], ["O", 0.4873, 0.1433, 0.6572], ["O", 0.6157, 0.3197, 0.8306], ["O", 0.3611, 0.1546, 0.9668], ["O", 0.5421, 0.5676, 0.8921], ["O", 0.1562, 0.5115, 0.6716], ["B", 0.2139, 0.3525, 0.8583], ["Zn", 0.5624, 0.1192, 0.7372], ["B", 0.5332, 0.1304, 0.6853], ["B", 0.4835, 0.1444, 0.9546], ["B", 0.3395, 0.8766, 0.6923], ["Zn", 0.8135, 0.2722, 0.7033], ["O", 0.4853, 0.3882, 0.6612], ["O", 0.5915, 0.2566, 0.7033], ["B", 0.5611, 0.6835, 0.7806], ["Zn", 0.9121, 0.6768, 0.9268], ["O", 0.7461, 0.6363, 0.8638], ["Zn", 0.1721, 0.5043, 0.6306], ["Zn", 0.6033, 0.9167, 0.8383], ["O", 0.8429, 0.4259, 0.6755], ["O", 0.6445, 0.0819, 0.6841], ["O", 0.9656, 0.215, 0.6982], ["O", 0.9582, 0.9037, 0.714], ["B", 0.4594, 0.9913, 0.7899], ["B", 0.9274, 0.3396, 0.9504], ["O", 0.7524, 0.194, 0.83], ["B", 0.3651, 0.7964, 0.8837], ["O", 0.3299, 0.4662, 0.9233], ["O", 0.7392, 0.3234, 0.7893], ["Zn", 0.0393, 0.5974, 0.6783]]}, "structure_after_r2scan": {"lattice_angstrom": [[9.228, 5.328, 0.0], [-9.228, 5.328, 0.0], [0.0, 0.0, 47.05]], "sites_fractional": [["Si", 0.9987, 0.4976, 0.5824], ["Si", 0.1599, 0.8277, 0.5817], ["Si", 0.0063, 0.0039, 0.5821], ["Si", 0.1687, 0.333, 0.5832], ["Si", 0.3336, 0.6712, 0.5818], ["Si", 0.3379, 0.1647, 0.5824], ["Si", 0.4981, 0.5017, 0.584], ["Si", 0.6655, 0.834, 0.5842], ["Si", 0.5015, 0.0019, 0.5809], ["Si", 0.6626, 0.3275, 0.5822], ["Si", 0.8355, 0.6699, 0.5813], ["Si", 0.8349, 0.1688, 0.5844], ["C", 0.1643, 0.6649, 0.5686], ["C", 0.3303, 0.9953, 0.5691], ["C", 0.1722, 0.1686, 0.5693], ["C", 0.3348, 0.5029, 0.5696], ["C", 0.5022, 0.8358, 0.5692], ["C", 0.5002, 0.3357, 0.5697], ["C", 0.6664, 0.6671, 0.5705], ["C", 0.8348, 0.0002, 0.571], ["C", 0.6678, 0.1665, 0.5682], ["C", 0.8307, 0.4985, 0.5703], ["C", 0.9994, 0.8349, 0.568], ["C", 0.001, 0.3328, 0.5693], ["Si", 0.1661, 0.6659, 0.5288], ["Si", 0.3321, 0.9987, 0.5289], ["Si", 0.1681, 0.1674, 0.5291], ["Si", 0.3334, 0.5003, 0.5294], ["Si", 0.5008, 0.834, 0.529], ["Si", 0.4998, 0.3341, 0.5292], ["Si", 0.6663, 0.6668, 0.5295], ["Si", 0.8334, 0.0001, 0.5299], ["Si", 0.6674, 0.1667, 0.5287], ["Si", 0.8325, 0.499, 0.5292], ["Si", 0.9999, 0.8339, 0.5284], ["Si", 0.0002, 0.3331, 0.5294], ["C", 0.1667, 0.5, 0.5157], ["C", 0.3333, 0.8333, 0.5157], ["C", 0.1667, 1.0, 0.5157], ["C", 0.3333, 0.3333, 0.5157], ["C", 0.5, 0.6667, 0.5157], ["C", 0.5, 0.1667, 0.5157], ["C", 0.6667, 0.5, 0.5157], ["C", 0.8333, 0.8333, 0.5157], ["C", 0.6667, 1.0, 0.5157], ["C", 0.8333, 0.3333, 0.5157], ["C", 0.0, 0.6667, 0.5157], ["C", 0.0, 0.1667, 0.5157], ["Si", 0.1667, 0.5, 0.4754], ["Si", 0.3333, 0.8333, 0.4754], ["Si", 0.1667, 1.0, 0.4754], ["Si", 0.3333, 0.3333, 0.4754], ["Si", 0.5, 0.6667, 0.4754], ["Si", 0.5, 0.1667, 0.4754], ["Si", 0.6667, 0.5, 0.4754], ["Si", 0.8333, 0.8333, 0.4754], ["Si", 0.6667, 1.0, 0.4754], ["Si", 0.8333, 0.3333, 0.4754], ["Si", 0.0, 0.6667, 0.4754], ["Si", 0.0, 0.1667, 0.4754], ["C", 0.1667, 0.6667, 0.462], ["C", 0.3333, 0.0, 0.462], ["C", 0.1667, 0.1667, 0.462], ["C", 0.3333, 0.5, 0.462], ["C", 0.5, 0.8333, 0.462], ["C", 0.5, 0.3333, 0.462], ["C", 0.6667, 0.6667, 0.462], ["C", 0.8333, 0.0, 0.462], ["C", 0.6667, 0.1667, 0.462], ["C", 0.8333, 0.5, 0.462], ["C", 0.0, 0.8333, 0.462], ["C", 0.0, 0.3333, 0.462], ["Si", 0.1667, 0.6667, 0.4219], ["Si", 0.3333, 0.0, 0.4219], ["Si", 0.1667, 0.1667, 0.4219], ["Si", 0.3333, 0.5, 0.4219], ["Si", 0.5, 0.8333, 0.4219], ["Si", 0.5, 0.3333, 0.4219], ["Si", 0.6667, 0.6667, 0.4219], ["Si", 0.8333, 0.0, 0.4219], ["Si", 0.6667, 0.1667, 0.4219], ["Si", 0.8333, 0.5, 0.4219], ["Si", 0.0, 0.8333, 0.4219], ["Si", 0.0, 0.3333, 0.4219], ["C", 1.0, 0.5, 0.4086], ["C", 0.1667, 0.8333, 0.4086], ["C", 0.0, 0.0, 0.4086], ["C", 0.1667, 0.3333, 0.4086], ["C", 0.3333, 0.6667, 0.4086], ["C", 0.3333, 0.1667, 0.4086], ["C", 0.5, 0.5, 0.4086], ["C", 0.6667, 0.8333, 0.4086], ["C", 0.5, 1.0, 0.4086], ["C", 0.6667, 0.3333, 0.4086], ["C", 0.8333, 0.6667, 0.4086], ["C", 0.8333, 0.1667, 0.4086], ["Si", 1.0, 0.5, 0.3684], ["Si", 0.1667, 0.8333, 0.3684], ["Si", 0.0, 0.0, 0.3684], ["Si", 0.1667, 0.3333, 0.3684], ["Si", 0.3333, 0.6667, 0.3684], ["Si", 0.3333, 0.1667, 0.3684], ["Si", 0.5, 0.5, 0.3684], ["Si", 0.6667, 0.8333, 0.3684], ["Si", 0.5, 1.0, 0.3684], ["Si", 0.6667, 0.3333, 0.3684], ["Si", 0.8333, 0.6667, 0.3684], ["Si", 0.8333, 0.1667, 0.3684], ["C", 0.1667, 0.6667, 0.355], ["C", 0.3333, 0.0, 0.355], ["C", 0.1667, 0.1667, 0.355], ["C", 0.3333, 0.5, 0.355], ["C", 0.5, 0.8333, 0.355], ["C", 0.5, 0.3333, 0.355], ["C", 0.6667, 0.6667, 0.355], ["C", 0.8333, 0.0, 0.355], ["C", 0.6667, 0.1667, 0.355], ["C", 0.8333, 0.5, 0.355], ["C", 0.0, 0.8333, 0.355], ["C", 0.0, 0.3333, 0.355], ["H", 0.1667, 0.6667, 0.3322], ["H", 0.3333, 0.0, 0.3322], ["H", 0.1667, 0.1667, 0.3322], ["H", 0.3333, 0.5, 0.3322], ["H", 0.5, 0.8333, 0.3322], ["H", 0.5, 0.3333, 0.3322], ["H", 0.6667, 0.6667, 0.3322], ["H", 0.8333, 0.0, 0.3322], ["H", 0.6667, 0.1667, 0.3322], ["H", 0.8333, 0.5, 0.3322], ["H", 0.0, 0.8333, 0.3322], ["H", 0.0, 0.3333, 0.3322], ["Si", 0.9983, 0.4952, 0.0008], ["Si", 0.1626, 0.8331, 0.9988], ["Si", 0.0016, 0.0019, 0.9991], ["Si", 0.1745, 0.3376, 0.9996], ["Si", 0.3317, 0.6688, 0.0001], ["Si", 0.3373, 0.1633, 0.0004], ["Si", 0.4947, 0.4987, 0.0008], ["Si", 0.6644, 0.8365, 0.999], ["Si", 0.4996, 0.0017, 0.0021], ["Si", 0.6617, 0.3286, 0.0002], ["Si", 0.828, 0.6626, 0.9983], ["Si", 0.8381, 0.1738, 0.9992], ["C", 0.1632, 0.6658, 0.0126], ["C", 0.3307, 0.9963, 0.0144], ["C", 0.1705, 0.168, 0.0121], ["C", 0.3337, 0.5035, 0.014], ["C", 0.4995, 0.8346, 0.0133], ["C", 0.4995, 0.3346, 0.0138], ["C", 0.6636, 0.6675, 0.0121], ["C", 0.8335, 0.003, 0.0118], ["C", 0.6691, 0.1678, 0.0137], ["C", 0.8308, 0.497, 0.0123], ["C", 0.996, 0.8317, 0.0124], ["C", 0.0052, 0.3332, 0.0136], ["Si", 0.1658, 0.6666, 0.0531], ["Si", 0.3321, 0.9988, 0.0538], ["Si", 0.1675, 0.1669, 0.053], ["Si", 0.3332, 0.5006, 0.0538], ["Si", 0.5, 0.8334, 0.0536], ["Si", 0.4999, 0.3336, 0.0537], ["Si", 0.6661, 0.667, 0.0529], ["Si", 0.8332, 0.0006, 0.0528], ["Si", 0.6677, 0.1671, 0.0537], ["Si", 0.8326, 0.4994, 0.0531], ["Si", 0.9991, 0.8326, 0.0528], ["Si", 0.0013, 0.3329, 0.0535], ["C", 0.1667, 0.5, 0.0668], ["C", 0.3333, 0.8333, 0.0668], ["C", 0.1667, 1.0, 0.0668], ["C", 0.3333, 0.3333, 0.0668], ["C", 0.5, 0.6667, 0.0668], ["C", 0.5, 0.1667, 0.0668], ["C", 0.6667, 0.5, 0.0668], ["C", 0.8333, 0.8333, 0.0668], ["C", 0.6667, 1.0, 0.0668], ["C", 0.8333, 0.3333, 0.0668], ["C", 0.0, 0.6667, 0.0668], ["C", 0.0, 0.1667, 0.0668], ["Si", 0.1667, 0.5, 0.107], ["Si", 0.3333, 0.8333, 0.107], ["Si", 0.1667, 1.0, 0.107], ["Si", 0.3333, 0.3333, 0.107], ["Si", 0.5, 0.6667, 0.107], ["Si", 0.5, 0.1667, 0.107], ["Si", 0.6667, 0.5, 0.107], ["Si", 0.8333, 0.8333, 0.107], ["Si", 0.6667, 1.0, 0.107], ["Si", 0.8333, 0.3333, 0.107], ["Si", 0.0, 0.6667, 0.107], ["Si", 0.0, 0.1667, 0.107], ["C", 0.1667, 0.6667, 0.1204], ["C", 0.3333, 0.0, 0.1204], ["C", 0.1667, 0.1667, 0.1204], ["C", 0.3333, 0.5, 0.1204], ["C", 0.5, 0.8333, 0.1204], ["C", 0.5, 0.3333, 0.1204], ["C", 0.6667, 0.6667, 0.1204], ["C", 0.8333, 0.0, 0.1204], ["C", 0.6667, 0.1667, 0.1204], ["C", 0.8333, 0.5, 0.1204], ["C", 0.0, 0.8333, 0.1204], ["C", 0.0, 0.3333, 0.1204], ["Si", 0.1667, 0.6667, 0.1606], ["Si", 0.3333, 0.0, 0.1606], ["Si", 0.1667, 0.1667, 0.1606], ["Si", 0.3333, 0.5, 0.1606], ["Si", 0.5, 0.8333, 0.1606], ["Si", 0.5, 0.3333, 0.1606], ["Si", 0.6667, 0.6667, 0.1606], ["Si", 0.8333, 0.0, 0.1606], ["Si", 0.6667, 0.1667, 0.1606], ["Si", 0.8333, 0.5, 0.1606], ["Si", 0.0, 0.8333, 0.1606], ["Si", 0.0, 0.3333, 0.1606], ["C", 1.0, 0.5, 0.1738], ["C", 0.1667, 0.8333, 0.1738], ["C", 0.0, 0.0, 0.1738], ["C", 0.1667, 0.3333, 0.1738], ["C", 0.3333, 0.6667, 0.1738], ["C", 0.3333, 0.1667, 0.1738], ["C", 0.5, 0.5, 0.1738], ["C", 0.6667, 0.8333, 0.1738], ["C", 0.5, 1.0, 0.1738], ["C", 0.6667, 0.3333, 0.1738], ["C", 0.8333, 0.6667, 0.1738], ["C", 0.8333, 0.1667, 0.1738], ["Si", 1.0, 0.5, 0.2141], ["Si", 0.1667, 0.8333, 0.2141], ["Si", 0.0, 0.0, 0.2141], ["Si", 0.1667, 0.3333, 0.2141], ["Si", 0.3333, 0.6667, 0.2141], ["Si", 0.3333, 0.1667, 0.2141], ["Si", 0.5, 0.5, 0.2141], ["Si", 0.6667, 0.8333, 0.2141], ["Si", 0.5, 1.0, 0.2141], ["Si", 0.6667, 0.3333, 0.2141], ["Si", 0.8333, 0.6667, 0.2141], ["Si", 0.8333, 0.1667, 0.2141], ["C", 0.1667, 0.6667, 0.2275], ["C", 0.3333, 0.0, 0.2275], ["C", 0.1667, 0.1667, 0.2275], ["C", 0.3333, 0.5, 0.2275], ["C", 0.5, 0.8333, 0.2275], ["C", 0.5, 0.3333, 0.2275], ["C", 0.6667, 0.6667, 0.2275], ["C", 0.8333, 0.0, 0.2275], ["C", 0.6667, 0.1667, 0.2275], ["C", 0.8333, 0.5, 0.2275], ["C", 0.0, 0.8333, 0.2275], ["C", 0.0, 0.3333, 0.2275], ["H", 0.1667, 0.6667, 0.2502], ["H", 0.3333, 0.0, 0.2502], ["H", 0.1667, 0.1667, 0.2502], ["H", 0.3333, 0.5, 0.2502], ["H", 0.5, 0.8333, 0.2502], ["H", 0.5, 0.3333, 0.2502], ["H", 0.6667, 0.6667, 0.2502], ["H", 0.8333, 0.0, 0.2502], ["H", 0.6667, 0.1667, 0.2502], ["H", 0.8333, 0.5, 0.2502], ["H", 0.0, 0.8333, 0.2502], ["H", 0.0, 0.3333, 0.2502], ["O", 0.6713, 0.8606, 0.6871], ["O", 0.2053, 0.3612, 0.9644], ["O", 0.9365, 0.3521, 0.9211], ["O", 0.1569, 0.8327, 0.964], ["O", 0.3711, 0.5275, 0.6598], ["O", 0.0878, 0.2961, 0.7424], ["O", 0.0154, 0.492, 0.8771], ["B", 0.0295, 0.0136, 0.6445], ["B", 0.2972, 0.6008, 0.7639], ["O", 0.552, 0.6785, 0.7217], ["B", 0.9901, 0.4801, 0.9058], ["O", 0.6301, 0.2961, 0.9652], ["B", 0.9953, 0.7398, 0.6306], ["O", 0.2552, 0.3122, 0.8796], ["O", 0.5691, 0.9167, 0.7266], ["O", 0.8329, 0.1755, 0.6184], ["B", 0.5822, 0.9228, 0.6957], ["Zn", 0.3336, 0.1941, 0.6565], ["O", 0.2254, 0.7298, 0.8701], ["Zn", 0.4944, 0.85, 0.9436], ["B", 0.0947, 0.2977, 0.7142], ["B", 0.8274, 0.2816, 0.7721], ["B", 0.3828, 0.3935, 0.8988], ["B", 0.2524, 0.4689, 0.6787], ["O", 0.6459, 0.8226, 0.6192], ["Zn", 0.575, 0.4657, 0.8316], ["O", 0.864, 0.7792, 0.8304], ["Zn", 0.7458, 0.7574, 0.6453], ["O", 0.6011, 0.7904, 0.767], ["O", 0.3962, 0.0139, 0.6996], ["O", 0.6414, 0.291, 0.6173], ["O", 0.1995, 0.0362, 0.8017], ["O", 0.1558, 0.5136, 0.7674], ["O", 0.5037, 0.0194, 0.967], ["B", 0.0816, 0.6394, 0.8686], ["Zn", 0.8225, 0.8818, 0.9432], ["B", 0.3825, 0.1562, 0.9137], ["Zn", 0.8858, 0.0132, 0.6938], ["B", 0.0366, 0.9559, 0.7428], ["O", 0.1925, 0.782, 0.6947], ["O", 0.1249, 0.8036, 0.6164], ["O", 0.4356, 0.8623, 0.8068], ["Zn", 0.1182, 0.9694, 0.9357], ["O", 0.8006, 0.6419, 0.9642], ["O", 0.0419, 0.2155, 0.8469], ["B", 0.3283, 0.4198, 0.7939], ["B", 0.8721, 0.6853, 0.8489], ["O", 0.251, 0.0556, 0.9063], ["B", 0.646, 0.5356, 0.8843], ["O", 0.8977, 0.9484, 0.6565], ["O", 0.8567, 0.2088, 0.964], ["O", 0.1778, 0.3351, 0.6174], ["O", 0.7593, 0.9315, 0.8234], ["B", 0.5102, 0.1527, 0.6272], ["Zn", 0.4868, 0.8392, 0.6381], ["B", 0.6325, 0.72, 0.698], ["O", 0.6269, 0.6811, 0.8096], ["O", 0.2297, 0.375, 0.7002], ["O", 0.4332, 0.3052, 0.9119], ["O", 0.4358, 0.8324, 0.6804], ["Zn", 0.6609, 0.4373, 0.6826], ["O", 0.0249, 0.6091, 0.9187], ["O", 0.5023, 0.5132, 0.6193], ["Zn", 0.6004, 0.4316, 0.9417], ["Zn", 0.891, 0.1472, 0.8191], ["O", 0.995, 0.4988, 0.6174], ["B", 0.1315, 0.0025, 0.7772], ["O", 0.4671, 0.4801, 0.9649], ["O", 0.4624, 0.0588, 0.7735], ["O", 0.3303, 0.6866, 0.6163], ["Zn", 0.3875, 0.1795, 0.8061], ["O", 0.1903, 0.3293, 0.7884], ["B", 0.0965, 0.356, 0.7698], ["O", 0.6824, 0.6461, 0.682], ["O", 0.1443, 0.0584, 0.6633], ["Zn", 0.1961, 0.7009, 0.9417], ["B", 0.7567, 0.8054, 0.8209], ["B", 0.4511, 0.4743, 0.6467], ["O", 0.9848, 0.73, 0.6592], ["O", 0.9802, 0.934, 0.7705], ["O", 0.9908, 0.4702, 0.9659], ["O", 0.3962, 0.5707, 0.7835], ["O", 0.3676, 0.7075, 0.7458], ["O", 0.6571, 0.8488, 0.9636], ["B", 0.524, 0.7748, 0.7398], ["Zn", 0.0912, 0.8899, 0.6884], ["O", 0.9296, 0.8605, 0.9151], ["Zn", 0.8326, 0.329, 0.6383], ["O", 0.0441, 0.0139, 0.6159], ["O", 0.5049, 0.0184, 0.6165], ["O", 0.9957, 0.6887, 0.8557], ["O", 0.0042, 0.0086, 0.9648], ["B", 0.6768, 0.246, 0.8153], ["O", 0.4869, 0.8522, 0.8713], ["O", 0.7073, 0.5393, 0.9091], ["O", 0.3555, 0.7885, 0.914], ["O", 0.8584, 0.6908, 0.617], ["O", 0.1853, 0.0222, 0.7487], ["O", 0.9496, 0.2852, 0.7842], ["O", 0.3772, 0.1584, 0.6165], ["O", 0.7815, 0.2427, 0.7452], ["O", 0.4885, 0.133, 0.9258], ["B", 0.3341, 0.4362, 0.9496], ["O", 0.3356, 0.6763, 0.9656], ["O", 0.4148, 0.3809, 0.807], ["O", 0.4972, 0.1476, 0.6574], ["O", 0.5709, 0.2736, 0.8255], ["O", 0.3656, 0.1524, 0.9664], ["O", 0.504, 0.4908, 0.8784], ["O", 0.1508, 0.5049, 0.6718], ["B", 0.1461, 0.2632, 0.8637], ["Zn", 0.5677, 0.1126, 0.7376], ["B", 0.5335, 0.1235, 0.6857], ["B", 0.4897, 0.141, 0.9551], ["B", 0.3364, 0.8706, 0.6918], ["Zn", 0.8137, 0.2678, 0.7029], ["O", 0.4826, 0.3858, 0.6619], ["O", 0.5944, 0.2489, 0.7043], ["B", 0.5494, 0.6887, 0.7866], ["Zn", 0.8959, 0.6777, 0.9267], ["O", 0.7317, 0.5744, 0.8588], ["Zn", 0.1746, 0.5024, 0.6307], ["Zn", 0.5846, 0.9442, 0.8391], ["O", 0.8408, 0.4214, 0.6753], ["O", 0.6415, 0.0705, 0.6857], ["O", 0.9693, 0.2174, 0.6982], ["O", 0.974, 0.9206, 0.7169], ["B", 0.4446, 0.9531, 0.789], ["B", 0.9273, 0.3418, 0.9504], ["O", 0.7085, 0.1495, 0.8276], ["B", 0.3592, 0.7921, 0.8846], ["O", 0.3442, 0.4616, 0.9212], ["O", 0.744, 0.3134, 0.7902], ["Zn", 0.0376, 0.5955, 0.677]]}, "definitions": "The barrier for holes is the channel's valence edge less the insulator's, and that for electrons is the insulator's conduction edge less the channel's. By our own rule, the glass's valence edge passes over one filled level for every 20 anions, which in oxides usually puts it 0.2 to 0.7 eV under the highest, and with nitrogen can put it further. Its conduction edge passes over up to as many empty levels that are spread over fewer than ten atoms.", "run_times": ["r²SCAN and HSE06 on the channel's crystal (8 atoms): 8 s on 16 vCPUs (Intel Xeon).", "melt, quench and vibrations of the glass with PET-MAD, 6 runs (138 atoms): 1,757 to 4,021 s each on 4 vCPUs (AMD EPYC, Intel Xeon).", "r²SCAN relaxation of the glass in the DFT code, 6 runs (138 atoms): 434 to 750 s each on 16 vCPUs (Intel Xeon).", "levels of the glass in the DFT code, once with HSE06 and twice with dielectric-dependent PBE0, 6 runs (138 atoms): 511 to 1,264 s each on 16 vCPUs (Intel Xeon).", "melt and quench of the insulator on the channel with PET-MAD, 10 runs (302 atoms): 878 to 2,136 s each on 16 vCPUs (AMD EPYC, Intel Xeon).", "r²SCAN relaxation of the stack in the DFT code, 10 runs (398 atoms): 203 to 544 s each on 16 vCPUs (Intel Xeon)."]}